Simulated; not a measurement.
{"formula": "Sr4PbO5", "space_group": "I4", "property": "refractive index and optical absorption", "method": {"name": "r²SCAN with spin–orbit coupling, by independent particles, with the shift that would give HSE06's gap without the coupling, and without excitons, local fields or phonons", "program": "dft", "known_error": "In our tests it missed 15 measured gaps of compounds of Tl, Pb or Bi by 0.4 eV on average, mostly too low, and eight refractive indices were 4% too high."}, "notes": ["Each transition is smeared by 0.1 eV, which limits how well an onset is placed.", "The remaining notes are on the crystal's structure and ground state.", "The gap in r²SCAN is typically 20 to 30% too narrow, by our tests.", "With spin–orbit coupling a gap in r²SCAN is usually too narrow, so it needn't be nearer the real one than the gap without."], "values": {"refractive_index_at_long_wavelengths": 2.08, "electronic_permittivity": 4.34, "refractive_index_at_589_nm": 2.18, "refractive_index_at_589_nm_by_polarisation": {"across c": 2.16, "along c": 2.21}, "birefringence_at_long_wavelengths": 0.02, "birefringence_at_589_nm": 0.045, "abbe_number": 14, "onset_of_direct_absorption_at_1_per_μm_eV": 3.49, "onset_above_band_gap_eV": 0.0, "onset_of_direct_absorption_at_10_per_μm_eV": 3.49, "direct_absorption_at_589_nm_per_μm": 0, "efficiency_of_an_ideal_solar_cell_0.5_μm_thick_by_direct_absorption_percent": 1.3}, "structure": {"cell": {"a": 8.149, "c": 5.219}, "sites": [["Sr", "8c", 0.1027, 0.3001, 0], ["Pb", "2a", 0, 0, 0.4961], ["O", "2a", 0, 0, 0.0732], ["O", "8c", 0.1037, 0.3085, 0.495]], "relaxed_in": "r²SCAN", "starting_structure": "a calculated one from the Alexandria database"}, "ground_state": {"method": "r²SCAN", "program": "dft", "energy_above_hull_meV_per_atom": 13, "magnetic_order": "none"}, "notes_on_the_results": {"notes": ["Every transition is moved up by 0.55 eV, which without the coupling would make the least direct gap 4.04 eV, as in HSE06. The coupling narrows r²SCAN's least direct gap by 0.56 eV, to 2.93 eV, which the shift makes 3.49 eV. The band gap is taken as 3.49 eV too, since the change in r²SCAN's would leave the one in HSE06 at 3.55 eV, above that direct gap.", "Up to 10 eV, the mean ε₂, smoothed by 0.1 eV, has peaks of 2.5 at 3.6 eV, 3.6 at 4.5 eV, 5.3 at 5.2 eV and 5.4 at 6.1 eV.", "Without the coupling, by the same functional and shift, absorption would reach 1 per μm at 4.04 eV, which is 0.27 eV above its band gap of 3.77 eV; the index at 589 nm would be 2.14; the Abbe number would be 17.6; a film's efficiency would be 0.0%."]}, "run_times": {"this_property": ["r²SCAN single point (10 atoms, 48 k-points): 8 s on 4 vCPUs (Intel Xeon).", "HSE06 single point with band energies (10 atoms, 45 k-points, bands at 5 k-points): 11 s on 16 vCPUs (AMD EPYC).", "r²SCAN+SOC single point with band energies (10 atoms, 48 k-points, with a search for the band edges over many further k-points): 14 s on 16 vCPUs (Intel Xeon).", "r²SCAN+SOC single point with independent-particle optics (10 atoms, 5×5×5 k-mesh, 20×20×20 k-mesh for the optics, 196 bands): 16 min on 16 vCPUs (Intel Xeon).", "r²SCAN single point with independent-particle optics (10 atoms, 5×5×5 k-mesh, 20×20×20 k-mesh for the optics, 98 bands): 2.0 min on 16 vCPUs (Intel Xeon).", "r²SCAN single point with independent-particle optics (10 atoms, 96 k-points, 48-point k-mesh for the optics, 98 bands, k·p interpolation between the k-points): 42 s on 4 vCPUs (Intel Xeon).", "Together these used 5.1 vCPU-hours."]}}